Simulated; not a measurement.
{"formula": "Zn2SnGeAs4", "space_group": "I-4", "property": "dielectric response", "method": {"name": "r²SCAN perturbation theory, at 0 K", "program": "dft", "known_error": "In our tests against measurements, in r²SCAN, electronic permittivities of main-group and closed-shell compounds were typically 4% too high (65 crystals), and static ones under 20 were 4% off (85, mostly measured at room temperature)."}, "notes": ["In our tests on crystals that have gaps under 1.5 eV and no Pb or Bi, the electronic permittivity was up to 40% off.", "The indices and the reflectance, at normal incidence, hold well below the gap and above the vibrations, and the polarisability is by Clausius and Mossotti's relation. A single permittivity is a mean over directions, and the single index and the reflectance follow from the mean electronic permittivity. The principal indices are listed lowest first, and the birefringence is their spread.", "Tensors have x along a and y in the plane of a and b, and a Born tensor is that of the atom at its site's listed position, with a row for each direction of the field. An element's sites are numbered in the structure's order.", "The listed frequencies are harmonic, at Γ and transverse, with each degenerate set given once. Stability away from Γ wasn't calculated.", "The static permittivity is for a cell that keeps its shape, so it leaves out any part from a piezoelectric strain.", "The values leave out spin–orbit coupling."], "caution": "Some of these results are doubtful; see the notes after them.", "structure": {"cell": {"a": 5.767, "c": 11.492}, "sites": [["Zn", "2a", 0, 0, 0], ["Zn", "2c", 0, 0.5, 0.25], ["Sn", "2b", 0, 0, 0.5], ["Ge", "2d", 0, 0.5, 0.75], ["As", "8g", 0.236, 0.2392, 0.8698]], "relaxed_in": "r²SCAN", "starting_structure": "a calculated one from the Open Quantum Materials Database"}, "values": {"static_permittivity": 15.7, "electronic_permittivity": 13.7, "ionic_permittivity": 1.93, "refractive_index": 3.7, "principal_refractive_indices": [3.693, 3.693, 3.727], "birefringence": 0.034, "reflectance_below_the_gap": 0.33, "electronic_polarisability_Å3_per_formula_unit": 36.9, "static_permittivity_tensor": [[15.6, 0, 0], [0, 15.6, 0], [0, 0, 15.8]], "electronic_permittivity_tensor": [[13.6, 0, 0], [0, 13.6, 0], [0, 0, 13.9]], "born_charges_e": [{"site": "Zn1", "mean": 1.82, "tensor": [[1.79, -0.12, 0], [0.12, 1.79, 0], [0, 0, 1.88]]}, {"site": "Zn2", "mean": 1.87, "tensor": [[1.98, 0.23, 0], [-0.23, 1.98, 0], [0, 0, 1.65]]}, {"site": "Sn", "mean": 2.3, "tensor": [[2.23, 0.3, 0], [-0.3, 2.23, 0], [0, 0, 2.45]]}, {"site": "Ge", "mean": 1.94, "tensor": [[1.92, -0.45, 0], [0.45, 1.92, 0], [0, 0, 1.98]]}, {"site": "As", "mean": -1.98, "tensor": [[-2.08, 0.13, 0.07], [0.11, -1.88, 0.08], [0.24, 0.07, -1.99]]}], "infrared_active_frequencies_cm-1": [70, 87, 97, 100, 175, 205, 223, 230, 233, 246, 257, 257], "permittivity_that_each_adds": [0.02, 0.02, 0.0, 0.02, 0.17, 0.03, 0.08, 0.3, 0.39, 0.0, 0.28, 0.61], "other_optical_frequencies_cm-1": [187, 190, 208], "highest_polar_longitudinal_frequency_cm-1": 268}, "ground_state": {"method": "r²SCAN", "program": "dft", "energy_above_hull_meV_per_atom": 6, "magnetic_order": "none"}, "notes_on_the_results": {"notes": ["The k-mesh may be coarse for the vibrations. It wasn't refined further, since a small error in their forces would change the static permittivity by under 4%.", "The least direct gap is only 0.48 eV in r²SCAN, whose gaps are usually too narrow, so the electronic permittivity and the figures that follow from it may be too large. In our tests r²SCAN's ε∞ was 7% above measurement in GaAs, but 29% in Cu₂O, whose band edge has d states.", "Of the 1.93 that the ions add to the mean permittivity, 0.61 comes from the vibration at 257 cm⁻¹ (kinetic energy 51% Ge and 45% As), 0.39 from that at 233 cm⁻¹ (62% As, 24% Sn and 13% Zn) and 0.30 from that at 230 cm⁻¹ (64% As and 27% Zn). The lowest vibration that adds 0.1 or more is at 175 cm⁻¹ (67% Zn, 14% Ge and 13% Sn), and adds 0.17. The polar vibrations' mean frequency, weighted by what each adds and taken over inverse squares, is 233 cm⁻¹. That leaves out those under 175 cm⁻¹, which together add only 0.07.", "The lowest optical vibration's kinetic energy is 40% As, 37% Zn and 16% Sn, and the highest one's 51% Ge and 45% As.", "The remaining notes are on the crystal's structure and ground state.", "In r²SCAN, a gap as narrow as this crystal's is often half the real one, or less."]}, "run_times": {"this_property": ["r²SCAN DFPT Γ-point phonons, permittivity and Born charges with their ground state (8 atoms, 200 k-points, 7,488-point non-uniform k-mesh for the field's response in a reduced basis): 31 min on 32 vCPUs (AMD EPYC).", "r²SCAN DFPT permittivity and Born charges with their ground state (8 atoms, 800 k-points): 99 min on 32 vCPUs (Intel Xeon).", "Together these used 70 vCPU-hours."]}}